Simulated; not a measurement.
{"material": "HfO2 with La on 3.12% of the cation sites, Y on 3.12% of the cation sites and compensating vacancies on 1.56% of the O sites, stress-free", "series": ["HfO2 with 1 La on cation sites, 1 X on cation sites and 1 anion vacancy, in a cell of 32 formula units, stress-free: the element X changes", "Fluorite oxides with 1 La on cation sites, 1 Y on cation sites and 1 anion vacancy, in a cell of 32 formula units, stress-free: the host changes", "HfO2 with n La on cation sites, n Y on cation sites and n anion vacancies, in a cell of 32 formula units, stress-free: the number n changes"], "method": "Plane-wave PAW DFT in our DFT code, with static nuclei, in a neutral periodic cell of 32 formula units, Hf30LaYO63. Structures were searched with the learned potential PET-MAD, which also proposed the steps, and relaxed on r²SCAN+rVV10's forces at the k-point (¼, ¼, ¼). Values in r²SCAN, PBEsol and LDA are each relaxed again in that functional, on its own lattice, and HSE06's are single points on the r²SCAN+rVV10 structures. Energies, gaps and charges are taken on four k-points that include Γ, after a search for lower electronic states, which also tries spin in the main method, and in the others if the gap is narrow. A gap is between the last filled and the first empty level there, a defect's included. The smooth cutoff is centred at 570 eV, or 510 eV in HSE06. The cell's edges are free and its angles held, but for the monoclinic phase's own. The polar phase's long axis is a, its polar and spacer layers alternate along b, and its polar axis is c. Space groups are those of the pure oxides. Each phase was tested for a plateau by relaxing its atoms further, towards 0.001 eV/Å, and then its cell if they moved, and any fall of over 0.5 meV per formula unit was kept. The cations are in one fixed quasi-random arrangement. Coordinations are Hoppe's effective ones, with their weighted bond lengths. PET-MAD tried each compensating vacancy or guest anion on each site in turn, separately in each stress-free phase. The search for the tetragonal phase leans against forms in which Hf and Zr lose their eighth bond, and of two searches for a sevenfold phase, one that keeps it whole is preferred to one that half collapses. Two cells' levels are lined up by the mean electrostatic potential at their O atoms. There is no vibrational, surface or interface energy.", "known_errors": ["The checks against measurements give mean differences, for r²SCAN+rVV10 unless another method is named. Our marks were set beforehand. A value's is in brackets, and changes between compositions or stresses have to be within 50% of their size, with 80% going the right way.", "The polar phase's lattice constants, against measured ones of HfO2 with Ce, Y or Zr and of ZrO2: 0.6% off on 16 values (mark 1%). This met our marks.", "The HSE06 gap, against a film of Hf0.5Zr0.5O2: 6% too high on 1 value (mark 10%). This met our marks.", "The tetragonal phase's energy over the monoclinic's at 0 K, against the heats of that change in hot HfO2 and ZrO2: 28% too high on 2 values (mark 30%); the change is 98% off. This missed our marks.", "Whether the dopants with which one lab found a high remanent polarisation (Y, La, Sr, Ba, Nd, Sm and Er) favour polar over monoclinic HfO2, at 6.25%, more than those with a low one (Al, Ga, In, Mg, Co and Ni): 42 of 42 pairs go the right way. This met our marks. The order within either group wasn't tested.", "Which way HfO2's phases move with more Y, Sr, Ba, Mg or Ce, against experiment: 5 of 6 go the right way. This met our marks. The wrong one is Mg's.", "Other dopants weren't checked, nor the effects of vacancies or strain.", "VASP's r²SCAN+rVV10 differs by 6% on 23 energies (of 36 meV per formula unit on average).", "In undoped crystals, on 33 energies (of 47 meV per formula unit on average), the differences from the RPA are 6% for r²SCAN+rVV10, 33% for r²SCAN, 13% for PBEsol, 35% for LDA and 50% for HSE06.", "A doped cell's stress-free phases are searched twice, the second time harder. So a lower form may remain.", "Another quasi-random arrangement of the dopants changed 84 energies between phases by 24% on average, and 28 meV per formula unit at most."], "doubts": ["Some of these results are doubtful; see the notes after them."], "energy_over_the_polar_phase_meV_per_formula_unit": {"monoclinic (P2₁/c)": {"r²SCAN+rVV10": -24.5, "r²SCAN": -41.7, "PBEsol": -40.9, "LDA": -28.6, "HSE06": -50.9, "methods_agree_on_the_sign": "yes"}, "antipolar orthorhombic (Pbca)": {"r²SCAN+rVV10": -17.7, "r²SCAN": -14.5, "PBEsol": -14.8, "LDA": -16.4, "HSE06": -12.5, "methods_agree_on_the_sign": "yes"}, "tetragonal (P4₂/nmc)": {"r²SCAN+rVV10": 22.1, "r²SCAN": 22.7, "PBEsol": 19.1, "LDA": 14.2, "HSE06": 17.8, "methods_agree_on_the_sign": "yes"}, "non-polar orthorhombic (Pbcn)": {"r²SCAN+rVV10": 78.7, "r²SCAN": 37.1, "PBEsol": 74.6, "HSE06": 16.7, "methods_agree_on_the_sign": "yes among these, but there is no value in LDA"}}, "lowest_of_these": {"r²SCAN+rVV10": "monoclinic", "r²SCAN": "monoclinic", "PBEsol": "monoclinic", "LDA": "monoclinic", "HSE06": "monoclinic"}, "r²SCAN+rVV10_over_the_polar_phase_in_two_other_quasi_random_arrangements_searched_once_meV_per_formula_unit": [{"monoclinic": -27.7, "antipolar": -23.8, "tetragonal": 36.3, "Pbcn": 64.9}, {"monoclinic": -25.3, "antipolar": -17.4, "tetragonal": 33.1, "Pbcn": 76.1}], "changes": {"from": "HfO2, stress-free", "the monoclinic (P2₁/c) phase's energy over the polar phase's, in meV per formula unit": {"r²SCAN+rVV10": 19.7, "r²SCAN": 20.0, "PBEsol": 19.9, "LDA": 21.0, "HSE06": 18.4, "methods_agree_on_the_sign": "yes"}, "the antipolar orthorhombic (Pbca) phase's energy over the polar phase's, in meV per formula unit": {"r²SCAN+rVV10": 2.1, "r²SCAN": 1.5, "PBEsol": 1.9, "LDA": 2.2, "HSE06": 0.9, "methods_agree_on_the_sign": "too close to tell"}, "the tetragonal (P4₂/nmc) phase's energy over the polar phase's, in meV per formula unit": {"r²SCAN+rVV10": -59.2, "r²SCAN": -60.0, "PBEsol": -56.2, "LDA": -54.1, "HSE06": -59.4, "methods_agree_on_the_sign": "yes"}, "the non-polar orthorhombic (Pbcn) phase's energy over the polar phase's, in meV per formula unit": {"r²SCAN+rVV10": 12.8, "r²SCAN": 16.7, "PBEsol": 12.0, "HSE06": 20.8, "methods_agree_on_the_sign": "yes among these, but there is no value in LDA"}, "the polar phase's gap, in eV": {"r²SCAN+rVV10": -1.02, "r²SCAN": -0.98, "PBEsol": -0.9, "LDA": -0.91, "HSE06": -1.11, "methods_agree_on_the_sign": "yes"}, "the polar phase's last filled and first empty levels, in eV": {"HSE06": [0.01, -1.1]}}, "phases": {"polar orthorhombic (Pca2₁)": {"search": "PET-MAD relaxed 91 starts, of which 91 kept this phase, and r²SCAN+rVV10 refined 8.", "r²SCAN+rVV10": {"a_b_c_A": [5.251, 5.034, 5.077], "volume_per_cation_site_A3": 33.55, "by_element": {"La": {"coordination": 6.3, "bond_A": 2.398, "bader_charge_e": 2.12}, "Hf": {"coordination": 6.7, "bond_A": 2.129, "bader_charge_e": 2.73}, "Y": {"coordination": 6.8, "bond_A": 2.263, "bader_charge_e": 2.25}, "O": {"coordination": 3.4, "bond_A": 2.134, "bader_charge_e": -1.37}}, "mean_anion_shifts_from_fluorite_A": {"tetragonal_along_a": 0.344, "polar_along_c": 0.281, "antipolar_along_c": 0.283}, "rms_shift_from_the_pure_phase_A": 0.11}, "r²SCAN": {"a_b_c_A": [5.267, 5.047, 5.094]}, "PBEsol": {"a_b_c_A": [5.247, 5.034, 5.075]}, "LDA": {"a_b_c_A": [5.2, 4.993, 5.03]}, "gap_eV": {"r²SCAN+rVV10": 3.96, "r²SCAN": 4.0, "PBEsol": 3.48, "LDA": 3.46, "HSE06": 5.03}, "lowest_sites_found": [{"what": "anion vacancy", "bonded_sites": ["Hf", "Hf", "La"], "nearest_dopant_A": 2.0}]}, "monoclinic (P2₁/c)": {"search": "PET-MAD relaxed 91 starts, of which 91 kept this phase, and r²SCAN+rVV10 refined 8.", "r²SCAN+rVV10": {"a_b_c_A": [5.278, 5.111, 5.21], "angles_deg": [90.0, 90.0, 99.0], "volume_per_cation_site_A3": 34.7, "by_element": {"La": {"coordination": 5.8, "bond_A": 2.359, "bader_charge_e": 2.13}, "Hf": {"coordination": 6.6, "bond_A": 2.125, "bader_charge_e": 2.72}, "Y": {"coordination": 6.8, "bond_A": 2.25, "bader_charge_e": 2.24}, "O": {"coordination": 3.4, "bond_A": 2.131, "bader_charge_e": -1.36}}}, "r²SCAN": {"a_b_c_A": [5.314, 5.136, 5.209], "angles_deg": [90.0, 90.0, 99.2]}, "PBEsol": {"a_b_c_A": [5.29, 5.119, 5.201], "angles_deg": [90.0, 90.0, 99.4]}, "LDA": {"a_b_c_A": [5.231, 5.07, 5.166], "angles_deg": [90.0, 90.0, 99.3]}, "gap_eV": {"r²SCAN+rVV10": 4.01, "r²SCAN": 4.07, "PBEsol": 3.53, "LDA": 3.48, "HSE06": 5.07}, "last_filled_and_first_empty_levels'_shifts_from_the_polar_phase_eV": {"HSE06": [0.05, 0.08]}, "lowest_sites_found": [{"what": "anion vacancy", "bonded_sites": ["Hf", "Hf", "La"], "nearest_dopant_A": 2.1}]}, "antipolar orthorhombic (Pbca)": {"search": "PET-MAD relaxed 91 starts, of which 91 kept this phase, and r²SCAN+rVV10 refined 4.", "r²SCAN+rVV10": {"a_b_c_A": [5.241, 5.009, 5.082], "volume_per_cation_site_A3": 33.35, "by_element": {"La": {"coordination": 6.3, "bond_A": 2.399, "bader_charge_e": 2.12}, "Hf": {"coordination": 6.7, "bond_A": 2.131, "bader_charge_e": 2.73}, "Y": {"coordination": 6.8, "bond_A": 2.262, "bader_charge_e": 2.25}, "O": {"coordination": 3.4, "bond_A": 2.135, "bader_charge_e": -1.37}}}, "r²SCAN": {"a_b_c_A": [5.252, 5.024, 5.097]}, "PBEsol": {"a_b_c_A": [5.238, 5.009, 5.079]}, "LDA": {"a_b_c_A": [5.196, 4.966, 5.034]}, "gap_eV": {"r²SCAN+rVV10": 4.17, "r²SCAN": 4.24, "PBEsol": 3.68, "LDA": 3.63, "HSE06": 5.24}, "last_filled_and_first_empty_levels'_shifts_from_the_polar_phase_eV": {"HSE06": [-0.08, 0.13]}, "lowest_sites_found": [{"what": "anion vacancy", "bonded_sites": ["Hf", "Hf", "La"], "nearest_dopant_A": 2.0}]}, "tetragonal (P4₂/nmc)": {"search": "PET-MAD relaxed 131 starts, of which 111 kept this phase, and r²SCAN+rVV10 refined 18.", "r²SCAN+rVV10": {"a_b_c_A": [5.092, 5.09, 5.168], "volume_per_cation_site_A3": 33.49, "by_element": {"La": {"coordination": 7.9, "bond_A": 2.483, "bader_charge_e": 2.15}, "Hf": {"coordination": 6.6, "bond_A": 2.132, "bader_charge_e": 2.73}, "Y": {"coordination": 7.9, "bond_A": 2.314, "bader_charge_e": 2.26}, "O": {"coordination": 3.4, "bond_A": 2.141, "bader_charge_e": -1.37}}, "rms_shift_from_the_pure_phase_A": 0.37, "share_of_Hf_and_Zr_with_eight_bonds_of_those_that_vacancies_allow": 0.34}, "r²SCAN": {"a_b_c_A": [5.105, 5.102, 5.19]}, "PBEsol": {"a_b_c_A": [5.089, 5.088, 5.163]}, "LDA": {"a_b_c_A": [5.047, 5.046, 5.108]}, "gap_eV": {"r²SCAN+rVV10": 4.73, "r²SCAN": 4.72, "PBEsol": 4.18, "LDA": 4.18, "HSE06": 5.9}, "last_filled_and_first_empty_levels'_shifts_from_the_polar_phase_eV": {"HSE06": [-0.05, 0.83]}, "lowest_sites_found": [{"what": "anion vacancy", "bonded_sites": ["Hf", "Hf", "Hf", "La"], "nearest_dopant_A": 2.1}]}, "non-polar orthorhombic (Pbcn)": {"search": "PET-MAD relaxed 91 starts, of which 91 kept this phase, and r²SCAN+rVV10 refined 4.", "r²SCAN+rVV10": {"a_b_c_A": [5.667, 4.953, 5.212], "volume_per_cation_site_A3": 36.58, "by_element": {"La": {"coordination": 5.5, "bond_A": 2.375, "bader_charge_e": 2.14}, "Hf": {"coordination": 5.7, "bond_A": 2.078, "bader_charge_e": 2.73}, "Y": {"coordination": 5.8, "bond_A": 2.235, "bader_charge_e": 2.27}, "O": {"coordination": 2.9, "bond_A": 2.084, "bader_charge_e": -1.37}}}, "r²SCAN": {"a_b_c_A": [5.721, 4.944, 5.24]}, "PBEsol": {"a_b_c_A": [5.677, 4.95, 5.211]}, "gap_eV": {"r²SCAN+rVV10": 4.0, "r²SCAN": 4.0, "PBEsol": 3.59, "HSE06": 5.05}, "last_filled_and_first_empty_levels'_shifts_from_the_polar_phase_eV": {"HSE06": [-0.28, -0.26]}, "lowest_sites_found": [{"what": "anion vacancy", "bonded_sites": ["Hf", "Hf", "La"], "nearest_dopant_A": 2.0}]}}, "r²SCAN+rVV10_structure_of_the_polar_phase": {"cell_A": [[10.502, 0.0, 0.0], [0.0, 10.067, 0.0], [0.0, 0.0, 10.154]], "fractional_positions": {"La": "0.0028 0.9881 0.0007", "Hf": "0.0176 0.0112 0.4987; 0.9856 0.2430 0.2479; 0.9842 0.2445 0.7505; 0.0167 0.5148 0.0016; 0.0185 0.5055 0.4983; 0.9855 0.7375 0.2567; 0.9901 0.7320 0.7303; 0.2353 0.0105 0.2536; 0.2349 0.0115 0.7496; 0.2642 0.2387 0.9983; 0.2672 0.2409 0.5008; 0.2346 0.5079 0.7513; 0.2712 0.7418 0.0017; 0.2711 0.7445 0.5008; 0.5183 0.0107 0.9988; 0.5187 0.0127 0.4991; 0.4821 0.2406 0.2471; 0.4839 0.2420 0.7495; 0.5115 0.5059 0.0008; 0.5163 0.5107 0.5008; 0.4841 0.7436 0.2532; 0.4842 0.7432 0.7501; 0.7355 0.0137 0.2474; 0.7354 0.0122 0.7450; 0.7643 0.2472 0.0001; 0.7684 0.2426 0.4985; 0.7332 0.5061 0.2541; 0.7330 0.5094 0.7516; 0.7478 0.7354 0.0113; 0.7651 0.7437 0.5019", "Y": "0.2385 0.5075 0.2502", "O": "0.1347 0.1431 0.1269; 0.1188 0.1486 0.3754; 0.1326 0.1452 0.6232; 0.1216 0.1543 0.8696; 0.0592 0.4105 0.1731; 0.1807 0.4080 0.4434; 0.0648 0.4157 0.6843; 0.1853 0.4164 0.9343; 0.1238 0.6605 0.1185; 0.1166 0.6486 0.3798; 0.1355 0.6452 0.6222; 0.1136 0.6508 0.8705; 0.0704 0.9107 0.2133; 0.1894 0.9174 0.4459; 0.0618 0.9139 0.6949; 0.1961 0.9064 0.9263; 0.3858 0.0970 0.1224; 0.3703 0.1075 0.3750; 0.3851 0.1064 0.6243; 0.3689 0.1047 0.8735; 0.3206 0.3277 0.1735; 0.4324 0.3438 0.4278; 0.3169 0.3400 0.6822; 0.4339 0.3393 0.9276; 0.3896 0.6126 0.1223; 0.3754 0.6131 0.3809; 0.3841 0.6058 0.6276; 0.3654 0.6067 0.8750; 0.3191 0.8409 0.1833; 0.4359 0.8466 0.4297; 0.3188 0.8408 0.6817; 0.4441 0.8394 0.9310; 0.6311 0.1460 0.1230; 0.6202 0.1453 0.3725; 0.6337 0.1485 0.6228; 0.6154 0.1441 0.8737; 0.5655 0.4097 0.1798; 0.6824 0.4108 0.4322; 0.5682 0.4134 0.6837; 0.6847 0.4173 0.9316; 0.6297 0.6412 0.1322; 0.6189 0.6475 0.3789; 0.6348 0.6467 0.6291; 0.6125 0.6440 0.8787; 0.5783 0.9040 0.1724; 0.6862 0.9108 0.4259; 0.5696 0.9115 0.6787; 0.7065 0.9123 0.9278; 0.8747 0.1181 0.1287; 0.8701 0.1035 0.3751; 0.8844 0.1078 0.6229; 0.8586 0.1216 0.8674; 0.8140 0.3430 0.1811; 0.9323 0.3412 0.4265; 0.8156 0.3440 0.6759; 0.9275 0.3548 0.9232; 0.8759 0.6056 0.1250; 0.8658 0.6074 0.3758; 0.8818 0.6008 0.6236; 0.8697 0.6456 0.8777; 0.8329 0.8513 0.1610; 0.9351 0.8371 0.4401; 0.8212 0.8421 0.6822"}}, "notes_on_the_results": {"doubts": ["The cell that is listed as tetragonal is so only on average. It has distorted with the cell's own period, and only 34% of the Hf and Zr that could have eight bonds keep them. An undistorted tetragonal phase would lie higher.", "In LDA, the Pbcn phase relaxed to a structure nearer to the polar phase. It ended 0.11 Å rms from the pure polar phase, with 0 atoms over 0.7 Å from its sites, and 6% of the way to the antipolar phase."]}, "run_times": ["one phase's search with PET-MAD, and its r²SCAN+rVV10 relaxations in our DFT code, 20 runs (95 atoms): 279 to 2,894 s each on 8 vCPUs (AMD EPYC, AMD EPYC 9755, Intel Xeon, Intel Xeon 6975P-C, Intel Xeon Platinum 8488C).", "tighter r²SCAN+rVV10 relaxations of the phases in our DFT code, 15 runs (95 atoms): 70 to 148 s each on 8 vCPUs (AMD EPYC 9755, Intel Xeon Platinum 8488C).", "r²SCAN+rVV10 single points in our DFT code, with a search for lower electronic states and Bader charges (95 atoms): 2,278 s on 8 vCPUs (AMD EPYC 9755).", "the phases, bands and saddle relaxed again in r²SCAN, in our DFT code, with steps from PET-MAD (95 atoms): 2,898 s on 8 vCPUs (AMD EPYC 9755).", "tighter r²SCAN relaxations of the phases in our DFT code (95 atoms): 463 s on 8 vCPUs (AMD EPYC 9755).", "r²SCAN single points in our DFT code, with a search for lower electronic states (95 atoms): 1,263 s on 8 vCPUs (AMD EPYC 9755).", "the phases, bands and saddle relaxed again in PBEsol, in our DFT code, with steps from PET-MAD (95 atoms): 2,270 s on 8 vCPUs (AMD EPYC 9755).", "tighter PBEsol relaxations of the phases in our DFT code (95 atoms): 252 s on 8 vCPUs (AMD EPYC 9755).", "PBEsol single points in our DFT code, with a search for lower electronic states (95 atoms): 281 s on 8 vCPUs (AMD EPYC 9755).", "the phases, bands and saddle relaxed again in LDA, in our DFT code, with steps from PET-MAD (95 atoms): 3,350 s on 8 vCPUs (AMD EPYC 9755).", "tighter LDA relaxations of the phases in our DFT code (95 atoms): 190 s on 8 vCPUs (AMD EPYC 9755).", "LDA single points in our DFT code, with a search for lower electronic states (95 atoms): 271 s on 8 vCPUs (AMD EPYC 9755).", "HSE06 single points in our DFT code, with a search for lower electronic states, 2 runs (95 atoms): 84 s each on one H100.", "r²SCAN+rVV10 single points in our DFT code, with a search for lower electronic states, 3 runs (95 atoms): 234 to 455 s each on 8 vCPUs (AMD EPYC 9755, Intel Xeon 6975P-C)."]}